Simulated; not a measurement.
{"formula": "RbCeS2", "space_group": "R-3m", "property": "electronic permittivity and Born charges", "method": {"name": "HSE06 perturbation theory, with the ions held, on the structure from r²SCAN+rVV10, in its magnetic order", "program": "dft", "known_error": "In our tests of HSE06 on 15 magnetic insulators, beside four in which it gave no value or didn't finish, the electronic permittivity was typically 6% from the measured one, and no crystal's mean error was much over 10%, except in two compounds of Eu, whose values were 20 and 51% too high."}, "notes": ["The indices and the reflectance, at normal incidence, hold well below the gap and above the vibrations, and the polarisability is by Clausius and Mossotti's relation. A single permittivity is a mean over directions, and the single index and the reflectance follow from the mean electronic permittivity. The principal indices are listed lowest first, and the birefringence is their spread.", "Tensors have x along a and y in the plane of a and b, and a Born tensor is that of the atom at its site's listed position, with a row for each direction of the field.", "The structure's stability wasn't tested in HSE06.", "The remaining notes are on the crystal's structure and ground state.", "r²SCAN leaves the 4f electron of trivalent Ce at the Fermi level, which can make an insulator a metal. A partly filled 4f shell has several states in r²SCAN, and a calculation can end in one that is up to 0.1 eV per atom above the lowest.", "r²SCAN+rVV10 can choose the wrong magnetic order, or give one to a crystal that really has none."], "caution": "Some of these results are doubtful; see the notes after them.", "values": {"electronic_permittivity": 4.27, "refractive_index": 2.07, "principal_refractive_indices": [1.92, 2.137, 2.137], "birefringence": 0.216, "reflectance_below_the_gap": 0.121, "electronic_polarisability_Å3_per_formula_unit": 14.7, "electronic_permittivity_tensor": [[4.56, 0, 0], [0, 4.56, 0], [0, 0, 3.69]], "born_charges_e": [{"site": "Rb", "mean": 1.28, "tensor": [[1.05, 0, 0], [0, 1.05, 0], [0, 0, 1.74]]}, {"site": "Ce", "mean": 3.58, "tensor": [[4.35, 0, 0], [0, 4.35, 0], [0, 0, 2.03]]}, {"site": "S", "mean": -2.43, "tensor": [[-2.7, 0, 0], [0, -2.7, 0], [0, 0, -1.88]]}]}, "structure": {"cell": {"a": 4.243, "c": 22.773}, "sites": [["Rb", "3a", 0, 0, 0], ["Ce", "3b", 0, 0, 0.5], ["S", "6c", 0, 0, 0.2331]], "relaxed_in": "r²SCAN+rVV10", "starting_structure": "a measured one from the Crystallography Open Database"}, "ground_state": {"method": "r²SCAN+rVV10", "program": "dft", "energy_above_hull_meV_per_atom": 0, "magnetic_order": "ferromagnetic", "kind_of_order_is_decided_in_this_method": false}, "repeats": [{"of": "the electrons' response", "report": ["Electronic permittivity: no result. "]}], "notes_on_the_results": {"notes": ["Where the gap without exact exchange is narrow or closed, as it is here, HSE06's electronic permittivity can be far off.", "The remaining notes are on the crystal's structure and ground state.", "The magnetic order is undecided, since the lowest states are too close to rank with confidence.", "The gap depends on the order: in r²SCAN+rVV10 and on the same k-points, another state, with opposed spins and no net moment, has a gap that is 0.07 eV wider.", "Beside the open 4f shell of trivalent Ce, the gap in r²SCAN+rVV10 usually opens at the 4f levels, and one of this size was typically a third of HSE06's in our tests."]}, "run_times": {"this_property": ["HSE06 single point (4 atoms, 64 k-points, spin-polarised): 28 s on 16 vCPUs (AMD EPYC).", "HSE06 DFPT permittivity and Born charges with their ground state (4 atoms, 64 k-points, 256-point k-mesh for the field's response in a reduced basis, 1,152-point k-mesh for the sum of the electric susceptibility, 3×3×3 k-mesh for the exact exchange in that response, spin-polarised): 18 min on 32 vCPUs (AMD EPYC).", "Together these used 9.8 vCPU-hours."]}}